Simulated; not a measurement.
{"guest": "Hf", "face": "NiSi₂(111)", "about": "Hf in place of Si, from the face inwards. That bears on whether it gathers at the face of a growing film of NiSi2, or is buried in it. The face was cut from the crystal with a = 5.44 Å, with Si outermost.", "method": "Plane-wave PAW DFT in VASP 6.6.1, with its usual datasets at 450 eV. rev-vdW-DF2 made the structures, from the proposals of the learned potential PET-MAD. RPBE, BEEF-vdW and r²SCAN+rVV10 are single points on those, with all lengths scaled to each one's own lattice. The face is an ideal one, in a small cell with no other defect, and energies are electronic unless they say otherwise. The slab is Ni16Si32, 10.9 Å thick with its lowest 16 atoms held, in a cell of 0.51 nm² by 24.5 Å. Its k-mesh is 3×3 for structures and 5×5 for energies, which are extrapolated from a Gaussian smearing of 0.2 eV, and have a dipole correction. The slab's runs have no spin, and each state was tested for a magnet from one start in rev-vdW-DF2. Against rev-vdW-DF2's, lengths are +0.8% in RPBE, +0.3% in BEEF-vdW, -1.0% in r²SCAN+rVV10. The guest is counted from solid Hf, and the atom that it replaces from solid Si, which needn't be in equilibrium with this compound.", "search": "One Si atom was replaced in each of 4 of its planes. At each site, PET-MAD relaxed 32 starts up to 1.5 Å off the site, and DFT the lowest one or two that stayed within 2.4 Å of it and left the other atoms on theirs. Any structure in which whole planes of the film had slid was set aside, even if lower, since these values are for the unfaulted film. The guest may be lower between the atoms, on top of the face, or where a neighbour has filled the site, none of which is sought here, and nor is any barrier.", "known_errors": ["Our check against measurements, mostly quoted ones, had only lone atoms in pure metals, with no halogen and only two on a lattice site. It added the interstitials' zero-point energies. For the deepest H's energy against the enthalpy of solution in the bulk, in 14 cases (H), rev-vdW-DF2 was off by a mean 0.11 eV (24% of their mean size), and by 21% in the changes between them, which met our mark. The first figure is 42% in RPBE, 52% in BEEF-vdW and 23% in r²SCAN+rVV10. For the face's state against the deepest, beside the enthalpy of segregation, in 15 cases (C, S, Si and H), rev-vdW-DF2 was off by a mean 0.29 eV (23% of their mean size), and by 56% in the changes between them, which missed our mark. The first figure is 25% in RPBE, 25% in BEEF-vdW and 30% in r²SCAN+rVV10. Those on a lattice site were off by 0.70 eV (50%) and 0.75 eV (79%), against measurements that we had marked beforehand as weak.", "In random samples, the differences between a case's states and tops moved by a mean 0.01 eV (1% of their mean size) and at most 0.10 eV, in 174 cases, with two more k-points each way in rev-vdW-DF2. Lone atoms' formation energies then moved by a mean 0.01 eV (1% of their mean size) and at most 0.14 eV, in 171 cases. The Bader charges' grid wasn't tested.", "Our DFT code, a second code with its own datasets, differed on the energies between states and tops by a mean 0.02 eV (1% of their mean size) and at most 0.14 eV, in 122 cases, and in r²SCAN+rVV10 by a mean 0.02 eV (1% of their mean size) and at most 0.15 eV, in 122 cases. It didn't repeat the formation energies.", "On lattice sites, a larger slab moved those differences in rev-vdW-DF2 by a mean 0.11 eV (13% of their mean size) and at most 0.53 eV, in 18 cases, and the formation energies by a mean 0.09 eV (5% of their mean size) and at most 0.59 eV, in 20 cases.", "Between the atoms, a larger slab moved those differences in rev-vdW-DF2 by a mean 0.08 eV (4% of their mean size) and at most 0.37 eV, in 9 cases, and the formation energies by a mean 0.05 eV (4% of their mean size) and at most 0.20 eV, in 9 cases.", "With three times the starts, on the same potential, 1 of 119 states and 1 of 15 tops were new or over 0.05 eV lower."], "sites": [{"site_under_the_outermost_atoms_Å": 0.0, "the_guest_lies": "in the site", "formation_energy_eV": {"rev-vdW-DF2": 0.5, "RPBE": 0.53, "BEEF-vdW": 0.55, "r²SCAN+rVV10": 0.47, "range": "0.08 eV, 16% of their mean size", "signs": "agree"}, "energy_over_that_at_4.6_Å_eV": {"rev-vdW-DF2": 0.47, "RPBE": 0.46, "BEEF-vdW": 0.46, "r²SCAN+rVV10": 0.2, "range": "0.27 eV, 68% of their mean size", "signs": "agree"}, "in_rev-vdW-DF2": {"move_off_the_site_Å": 0.4, "height_over_the_clean_face's_outermost_atoms_Å": 0.4, "nearest_neighbours_Å": {"Ni": [2.49, 2.49, 2.49], "Si": [2.86, 2.86, 2.86]}, "bader_charge_e": 1.28, "largest_move_of_a_film_atom_Å": 0.06, "it_and_its_neighbours_Å": "Hf 0.00 0.00 0.40; Ni 1.94 1.12 -0.71; Ni -1.94 1.12 -0.71; Ni 0.00 -2.24 -0.71; Si 0.00 2.20 -1.43; Si 1.91 -1.10 -1.43; Si -1.91 -1.10 -1.43"}}, {"site_under_the_outermost_atoms_Å": 1.4, "the_guest_lies": "in the site", "formation_energy_eV": {"rev-vdW-DF2": 0.56, "RPBE": 0.61, "BEEF-vdW": 0.65, "r²SCAN+rVV10": 0.83, "range": "0.27 eV, 41% of their mean size", "signs": "agree"}, "energy_over_that_at_4.6_Å_eV": {"rev-vdW-DF2": 0.53, "RPBE": 0.54, "BEEF-vdW": 0.56, "r²SCAN+rVV10": 0.56, "range": "0.03 eV, 5% of their mean size", "signs": "agree"}, "in_rev-vdW-DF2": {"move_off_the_site_Å": 0.1, "height_over_the_clean_face's_outermost_atoms_Å": -1.34, "nearest_neighbours_Å": {"Ni": [2.42, 2.42, 2.42, 2.56], "Si": [2.69, 2.69, 2.69, 2.78, 2.78, 2.78]}, "bader_charge_e": 1.38, "largest_move_of_a_film_atom_Å": 0.2, "it_and_its_neighbours_Å": "Hf 0.00 0.00 -1.34; Ni 0.00 2.32 -0.63; Ni -2.01 -1.16 -0.63; Ni 2.01 -1.16 -0.63; Ni 0.00 0.00 -3.90; Si -1.98 1.14 0.07; Si 1.98 1.14 0.07; Si 0.00 -2.29 0.07; Si 1.92 -1.11 -3.02; Si -1.92 -1.11 -3.02; Si 0.00 2.22 -3.02"}}, {"site_under_the_outermost_atoms_Å": 3.0, "the_guest_lies": "in the site", "formation_energy_eV": {"rev-vdW-DF2": -0.28, "RPBE": -0.24, "BEEF-vdW": -0.23, "r²SCAN+rVV10": -0.09, "range": "0.19 eV, 90% of their mean size", "signs": "agree"}, "energy_over_that_at_4.6_Å_eV": {"rev-vdW-DF2": -0.31, "RPBE": -0.32, "BEEF-vdW": -0.33, "r²SCAN+rVV10": -0.37, "range": "0.06 eV, 18% of their mean size", "signs": "agree"}, "in_rev-vdW-DF2": {"move_off_the_site_Å": 0.15, "height_over_the_clean_face's_outermost_atoms_Å": -2.89, "nearest_neighbours_Å": {"Ni": [2.43, 2.48, 2.48, 2.48], "Si": [2.73, 2.73, 2.73, 2.8, 2.8, 2.8]}, "bader_charge_e": 1.42, "largest_move_of_a_film_atom_Å": 0.26, "it_and_its_neighbours_Å": "Hf 0.00 0.00 -2.89; Ni 0.00 0.00 -0.46; Ni -1.99 1.15 -3.82; Ni 1.99 1.15 -3.82; Ni 0.00 -2.30 -3.82; Si -1.97 1.13 -1.37; Si 1.97 1.13 -1.37; Si 0.00 -2.27 -1.37; Si 1.92 -1.11 -4.60; Si -1.92 -1.11 -4.60; Si 0.00 2.22 -4.60"}}, {"site_under_the_outermost_atoms_Å": 4.6, "the_guest_lies": "in the site", "formation_energy_eV": {"rev-vdW-DF2": 0.03, "RPBE": 0.07, "BEEF-vdW": 0.09, "r²SCAN+rVV10": 0.27, "range": "0.24 eV, 209% of their mean size", "signs": "too near zero to tell"}, "in_rev-vdW-DF2": {"move_off_the_site_Å": 0.09, "height_over_the_clean_face's_outermost_atoms_Å": -4.52, "nearest_neighbours_Å": {"Ni": [2.47, 2.47, 2.47, 2.49], "Si": [2.75, 2.75, 2.75, 2.76, 2.77, 2.77]}, "bader_charge_e": 1.41, "largest_move_of_a_film_atom_Å": 0.28, "it_and_its_neighbours_Å": "Hf 0.00 0.00 -4.52; Ni 0.00 2.32 -3.69; Ni 2.01 -1.16 -3.69; Ni -2.01 -1.16 -3.69; Ni 0.00 0.00 -7.01; Si -1.95 1.12 -2.94; Si 0.00 -2.25 -2.94; Si 1.95 1.12 -2.94; Si 1.95 -1.12 -6.13; Si -1.95 -1.12 -6.13; Si 0.00 2.25 -6.13"}}], "run_times": ["rev-vdW-DF2 single points on a crystal at several volumes in VASP, 3 runs (2 to 3 atoms): 280 to 471 s each on 16 vCPUs (AMD EPYC, Intel Xeon).", "RPBE single points on a crystal at several volumes in VASP, 3 runs (2 to 3 atoms): 23 to 51 s each on 16 vCPUs (AMD EPYC).", "BEEF-vdW single points on a crystal at several volumes in VASP, 3 runs (2 to 3 atoms): 395 to 448 s each on 16 vCPUs (AMD EPYC).", "r²SCAN+rVV10 single points on a crystal at several volumes in VASP, 3 runs (2 to 3 atoms): 172 to 367 s each on 16 vCPUs (AMD EPYC, Intel Xeon).", "a search with the learned potential PET-MAD, 5 runs (48 atoms): 31 to 68 s each on 16 vCPUs (AMD EPYC, Intel Xeon).", "rev-vdW-DF2 relaxation of a slab in VASP, with the learned potential PET-MAD choosing the steps, 8 runs (48 atoms): 234 to 708 s each on 16 vCPUs (AMD EPYC).", "rev-vdW-DF2 single point on a slab in VASP, with Bader's charges by critic2, 6 runs (48 atoms): 255 to 503 s each on 16 vCPUs (AMD EPYC, Intel Xeon).", "RPBE, BEEF-vdW and r²SCAN+rVV10 single points on a slab in VASP, 5 runs (48 atoms): 1,165 to 1,707 s each on 16 vCPUs (AMD EPYC, Intel Xeon).", "rev-vdW-DF2 test for spin in VASP, 5 runs (48 atoms): 575 to 708 s each on 16 vCPUs (AMD EPYC, Intel Xeon)."]}